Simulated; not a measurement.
{"formula": "C9H9N5O", "space_group": "P-1", "property": "Bader charges", "method": {"name": "r²SCAN+rVV10, with Bader's analysis of the density", "program": "our DFT code", "known_error": "In our tests on over 100 crystals, our DFT code's and VASP's mean charges of an element differed by 0.01 e in the median, and by about 0.3 e at most, in perchlorates, where our DFT code's match a calculation with all the electrons."}, "notes": ["Sites are numbered by element in the order of the structure's list, and are given only where an element's atoms differ by 0.05 e or more.", "A Bader charge is not an oxidation state: in a salt it's usually smaller, and in an alloy it also counts how the atoms share the space.", "Our own script averages the atoms' charges, and gives any maximum of the density on a bond between two like atoms of a non-metal or metalloid to those atoms."], "caution": "The crystal's structure or ground state is in some doubt; see the notes after the results.", "structure": {"cell": {"a": 6.36, "b": 7.436, "c": 10.064, "alpha": 77.65, "beta": 81.09, "gamma": 69.91}, "sites": [["C", "2i", 0.0388, 0.2037, 0.3938], ["C", "2i", 0.0529, 0.0947, 0.1832], ["C", "2i", 0.0716, 0.8193, 0.7079], ["C", "2i", 0.0637, 0.6094, 0.1683], ["C", "2i", 0.136, 0.6235, 0.2938], ["C", "2i", 0.2734, 0.1381, 0.3877], ["C", "2i", 0.2865, 0.028, 0.1763], ["C", "2i", 0.3815, 0.5597, 0.2745], ["C", "2i", 0.3953, 0.0488, 0.2793], ["H", "2i", 0.0338, 0.9219, 0.8959], ["H", "2i", 0.1787, 0.3747, 0.945], ["H", "2i", 0.2536, 0.7693, 0.7002], ["H", "2i", 0.2642, 0.3496, 0.7779], ["H", "2i", 0.2645, 0.6498, 0.5032], ["H", "2i", 0.3561, 0.158, 0.4673], ["H", "2i", 0.3835, 0.958, 0.0921], ["H", "2i", 0.4173, 0.5317, 0.9043], ["H", "2i", 0.4225, 1.0061, 0.7249], ["O", "2i", 0.4832, 0.443, 0.647], ["N", "2i", 0.0026, 0.6983, 0.3945], ["N", "2i", 0.0933, 0.708, 0.4989], ["N", "2i", 0.1528, 0.3337, 0.8604], ["N", "2i", 0.2377, 0.5426, 0.0821], ["N", "2i", 0.4292, 0.5117, 0.1491]], "relaxed_in": "r²SCAN+rVV10", "starting_structure": "a measured one from the Crystallography Open Database"}, "values": {"mean_charges_e": {"C": 0.39, "H": 0.25, "O": -1.25, "N": -0.9}, "charges_of_unlike_sites_e": {"C1": 0.37, "C2": -0.02, "C3": -0.02, "C4": 1.17, "C5": 0.6, "C6": -0.02, "C7": -0.03, "C8": 1.47, "C9": -0.03, "H1": 0.06, "H2": 0.45, "H3": 0.07, "H4": 0.48, "H5": 0.51, "H6": 0.08, "H7": 0.05, "H8": 0.5, "H9": 0.06, "N1": -0.66, "N2": -0.76, "N3": -1.28, "N4": -0.85, "N5": -0.95}, "mean_basin_volumes_Å3": {"C": 9.2, "H": 5.0, "O": 16.8, "N": 13.9}}, "ground_state": {"method": "r²SCAN+rVV10", "program": "our DFT code", "energy_above_hull_meV_per_atom": 243, "magnetic_order": "none"}, "notes_on_the_results": {"notes": ["The remaining notes are on the crystal's structure and ground state.", "In our tests on crystals of molecules, so narrow a gap in r²SCAN+rVV10 was typically 25 to 40% narrower than HSE06's, which may itself be too narrow."]}, "run_times": {"this_property": ["Our DFT code, r²SCAN+rVV10 single point with Bader charges (48 atoms, 90 k-points): 37 s on 16 vCPUs (Intel Xeon)."]}}